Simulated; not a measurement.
{"formula": "CsTmS2", "space_group": "R-3m", "property": "point defect", "of": {"defect": "Cs on Tm's site"}, "method": {"name": "HSE06 supercell at one k-point, with the atoms held where r²SCAN+rVV10 left them after a search in PBEsol, and corrected for its size", "program": "VASP 6.6.1, with our DFT code for the band gap and the permittivities, and pydefect 0.10.1 for the correction", "known_error": "This sort of defect wasn't checked systematically, but donors' levels deeper than 0.1 eV were 0.3 eV from measured ones on average, and anion vacancies' 0.5 eV; it binds localised holes less deeply than our study in r²SCAN, by up to 2 eV in the widest gaps."}, "notes": ["Charges from 0 to −2 were calculated, in a supercell of 48 atoms whose images lie 11.5 Å apart. There, at one mean-value k-point, away from Γ, VASP relaxed eight defect structures with PBEsol, and then, with r²SCAN+rVV10, the best at each charge that the defect held. A relaxation stops, often at its first step in the second functional, once it is predicted to gain under 4 meV more in the first or 8 meV in the second, and that gain is counted. One that runs out of steps may have up to 50 meV left. The size correction (after Kumagai and Oba) uses a static permittivity of 8.8 to 12.7 by axis.", "Only the nearest neighbours are listed, so longer bonds may be left out.", "The remaining notes are on the crystal's structure and ground state.", "Tm is calculated as trivalent, with its 4f electrons held in the core, so their moment and levels are left out. Its PAW file is pslibrary's, regenerated with an added f projector that was set by agreement with VASP.", "Tm's empty 4f level may really lie below the conduction band, and narrow the gap.", "The gap in r²SCAN+rVV10 is usually too narrow, unless a real 4f level lies inside it."], "caution": "Some of these results are doubtful; see the notes after them.", "values": {"host_band_gap_eV": 3.0, "stable_charges": [0, -1, -2], "further_charges_may_be_stable": true, "transition_levels": [{"charges": "0/-1", "above_valence_band_eV": null, "below_conduction_band_eV": null}, {"charges": "-1/-2", "above_valence_band_eV": 0.8, "below_conduction_band_eV": 2.2}]}, "structure": {"cell": {"a": 3.995, "c": 23.999}, "sites": [["Cs", "3a", 0, 0, 0], ["Tm", "3b", 0, 0, 0.5], ["S", "6c", 0, 0, 0.2269]], "relaxed_in": "r²SCAN+rVV10", "starting_structure": "a calculated one from the Materials Project"}, "ground_state": {"method": "r²SCAN+rVV10", "program": "our DFT code", "energy_above_hull_meV_per_atom": 0, "magnetic_order_without_4f_moments": "none"}, "notes_on_the_results": {"notes": ["VASP then ran HSE06 on three of the defect's structures and on the perfect cell, with the atoms held. Those are the states that were stable in r²SCAN or might become so, and the hybrid hasn't tested any other charge. The valence-band top is the perfect cell's highest level, moved by r²SCAN's step from its k-point to the true top, and the gap of 3.0 eV is HSE06's by our DFT code. The 4f electrons of Tm are held in the core, so any band edge, level or trapping that they would bring is left out.", "As the Fermi level rises through the gap, the defect's charge goes from 0 to −1, then −2. (0/−1) isn't settled: at a charge of 0, a further hole may well be held like the one before it, but this method can't show by how much. (−1/−2) lies 0.80 eV above the valence-band top and 2.20 eV below the conduction-band bottom. It isn't known whether the defect can turn positive.", "Counting from the valence-band top, the study from r²SCAN+rVV10's energies, in the same gap, has (0/−1) not settled; (−1/−2) at 1.21 eV. That study's energy at a charge of −1 isn't plain r²SCAN's, whose self-interaction tends to spread a carrier. The trapped hole's energy is taken from its orbital, as calculated in the same structure without that carrier.", "At a charge of −2, it has 6 S at 3.16 Å, where Tm had 6 S at 2.72 Å. At a charge of −1, with one unpaired electron and 54% of the atoms' spin on one S, it has 6 S at 3.04 to 3.19 Å, where Tm had 6 S at 2.72 Å.", "With self-interaction taken out, the study in r²SCAN traps a hole 1.21 eV from the valence-band top, at a charge of −1. Methods can differ by half an eV or more on such a carrier, even on one structure.", "HSE06 often makes so wide a gap too narrow, by a few tenths of an eV or, in the widest, by over 2 eV, so levels may lie further from one edge or both than is given, and one just inside the true gap may be missed.", "Another form of this crystal is 2 meV per atom lower, so this one may be unstable to a distortion that this supercell can't hold."]}, "run_times": {"this_property": ["Our DFT code, r²SCAN single point, 2 runs (4 atoms): 5 s (100 k-points) and 6 s (392 k-points) on 4 vCPUs (AMD EPYC).", "Our DFT code, r²SCAN single point with band energies, 3 runs (4 atoms): from 6 s (100 k-points, bands at 13 k-points) to 7 s (100 k-points, bands at 60 k-points) on 4 vCPUs (AMD EPYC), summing to 19 s.", "Our DFT code, HSE06 single point with band energies (4 atoms, 100 k-points, bands at 1 k-point): 16 s on 16 vCPUs (AMD EPYC).", "Our DFT code, r²SCAN DFPT Γ-point phonons, permittivity and Born charges with their ground state (4 atoms, 100 k-points, 240-point k-mesh for the field's response in a reduced basis, 1,600-point k-mesh for the sum of the electric susceptibility): 3.3 min on 4 vCPUs (AMD EPYC).", "pydefect, finite-size charge corrections, 16 runs: 2 to 4 s each on 4 vCPUs, summing to 37 s.", "Its runs, timed or not, include those on the perfect crystal, and the semilocal search for the defect's structures."]}}